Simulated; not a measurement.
{"formula": "SnWO4", "space_group": "Pnna", "property": "band gap under pressure", "method": {"name": "r²SCAN, from cells of slightly less and more volume with the shape and atoms relaxed, at 0 K", "program": "dft", "known_error": "In our tests of r²SCAN on nine mostly stiff crystals without moments, the gap's dE/d ln V was on average 1.0 eV from the measured one and its dE/dP 7 meV per GPa, though a soft crystal's error per GPa can be many times that."}, "notes": ["The slopes leave out spin–orbit coupling, which can change them.", "The remaining notes are on the crystal's structure and ground state.", "The gap in r²SCAN is typically 20 to 30% too narrow, by our tests."], "values": {"gap_slope_with_pressure_meV_per_GPa": -105, "gap_slope_with_log_volume_eV": 8.63, "least_direct_gap_slope_with_log_volume_eV": 7.23, "hydrostatic_bulk_modulus_GPa": 82.3}, "measured": ["The measured bulk modulus is 73.6 ± 5.6 GPa, at room temperature, by high-pressure x-ray diffraction, on a powder (Diaz-Anichtchenko et al., arXiv:2506.04930, 2025).", "Crystals usually soften as they warm, so a modulus that is measured at room temperature tends to lie below the true one at 0 K.", "Measured: bulk modulus 73.6 GPa (synchrotron powder XRD in a diamond-anvil cell)."], "structure": {"cell": {"a": 5.629, "b": 11.713, "c": 5.017}, "sites": [["Sn", "4c", 0.25, 0, 0.2132], ["W", "4d", 0.6616, 0.25, 0.25], ["O", "8e", 0.0965, 0.1049, 0.8988], ["O", "8e", 0.1311, 0.7036, 0.999]], "relaxed_in": "r²SCAN", "starting_structure": "a measured one from the Crystallography Open Database"}, "ground_state": {"method": "r²SCAN", "program": "dft", "energy_above_hull_meV_per_atom": 2, "band_gap_eV": 1.54, "band_gap_with_spin_orbit_eV": 1.47, "magnetic_order": "none"}, "notes_on_the_results": {"notes": ["With 2% less and more volume (steps of 0.02 in ln V), and the shape and atoms relaxed, the pressure changes by +1.75 and −1.54 GPa, which is a bulk modulus of 82.3 GPa. Each 1% of volume changes a by 0.38%, b by 0.24% and c by 0.39%.", "The r²SCAN gap changes by −177 meV when squeezed and by +169 meV when stretched, so dE/d ln V is 8.63 eV and dE/dP is −104.9 meV per GPa.", "The least direct gap changes by −147 meV when squeezed and by +142 meV when stretched, so its dE/d ln V is 7.23 eV and its dE/dP is −87.8 meV per GPa."]}, "run_times": {"this_property": ["r²SCAN relaxation in a fixed cell, 6 runs (24 atoms, 120 k-points): from 15 s (1 step) to 2.1 min (6 steps) on 16 vCPUs, summing to 6.3 min.", "r²SCAN single point with band energies, 3 runs (24 atoms): from 10 s (36 k-points, bands at 36 k-points) to 12 s (24 k-points, bands at 38 k-points) on 16 vCPUs (AMD EPYC), summing to 32 s.", "Together these used 1.8 vCPU-hours."]}}